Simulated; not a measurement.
{"formula": "Ba2CaB6O12", "space_group": "R-3c", "property": "dielectric response", "method": {"name": "r²SCAN perturbation theory, at 0 K", "program": "dft", "known_error": "In our tests against measurements, in r²SCAN, electronic permittivities of main-group and closed-shell compounds were typically 4% too high (65 crystals), and static ones under 20 were 4% off (85, mostly measured at room temperature)."}, "notes": ["The indices and the reflectance, at normal incidence, hold well below the gap and above the vibrations, and the polarisability is by Clausius and Mossotti's relation. A single permittivity is a mean over directions, and the single index and the reflectance follow from the mean electronic permittivity. The principal indices are listed lowest first, and the birefringence is their spread.", "Tensors have x along a and y in the plane of a and b, and a Born tensor is that of the atom at its site's listed position, with a row for each direction of the field. An element's sites are numbered in the structure's order.", "The listed frequencies are harmonic, at Γ and transverse, with each degenerate set given once. Stability away from Γ wasn't calculated.", "The remaining notes are on the crystal's structure and ground state.", "The gap in r²SCAN is typically 20 to 30% too narrow, by our tests."], "structure": {"cell": {"a": 7.153, "c": 35.59}, "sites": [["Ba", "12c", 0, 0, 0.1462], ["Ca", "6a", 0, 0, 0.25], ["B", "36f", 0.0457, 0.2184, 0.4582], ["O", "36f", 0.0024, 0.2507, 0.7937], ["O", "36f", 0.0437, 0.2107, 0.5428]], "relaxed_in": "r²SCAN", "starting_structure": "a calculated one from the Materials Cloud three-dimensional crystals database, as copied in the data set Massive Atomic Diversity"}, "values": {"static_permittivity": 7.0, "electronic_permittivity": 2.74, "ionic_permittivity": 4.26, "refractive_index": 1.66, "principal_refractive_indices": [1.576, 1.693, 1.693], "birefringence": 0.117, "reflectance_below_the_gap": 0.061, "electronic_polarisability_Å3_per_formula_unit": 23.0, "static_permittivity_tensor": [[7.47, 0, 0], [0, 7.47, 0], [0, 0, 6.08]], "electronic_permittivity_tensor": [[2.87, 0, 0], [0, 2.87, 0], [0, 0, 2.49]], "born_charges_e": [{"site": "Ba", "mean": 2.66, "tensor": [[2.81, 0.01, 0], [-0.01, 2.81, 0], [0, 0, 2.36]]}, {"site": "Ca", "mean": 2.45, "tensor": [[2.32, 0, 0], [0, 2.32, 0], [0, 0, 2.72]]}, {"site": "B", "mean": 2.07, "tensor": [[2.41, -0.32, 0], [-0.31, 2.97, 0.05], [0, 0.01, 0.82]]}, {"site": "O1", "mean": -1.78, "tensor": [[-2.34, 0.3, -0.08], [0.25, -1.62, -0.01], [-0.02, -0.1, -1.36]]}, {"site": "O2", "mean": -1.59, "tensor": [[-2.46, -0.45, 0.01], [-0.45, -1.59, 0.04], [0.02, 0.02, -0.71]]}], "infrared_active_frequencies_cm-1": [37, 108, 110, 120, 135, 150, 192, 193, 208, 213, 263, 293, 401, 403, 487, 490, 607, 640, 699, 705, 709, 779, 965, 966, 1117, 1247, 1262, 1408, 1415, 1508], "permittivity_that_each_adds": [0.0, 0.57, 0.01, 1.34, 0.05, 0.15, 0.1, 0.0, 0.68, 0.1, 0.18, 0.32, 0.0, 0.16, 0.0, 0.0, 0.0, 0.0, 0.0, 0.1, 0.0, 0.0, 0.02, 0.0, 0.0, 0.24, 0.02, 0.15, 0.06, 0.0], "other_optical_frequencies_cm-1": [63, 84, 87, 91, 96, 105, 115, 118, 130, 139, 142, 145, 171, 187, 189, 209, 221, 223, 272, 321, 322, 347, 404, 406, 484, 487, 601, 605, 610, 636, 642, 647, 678, 691, 740, 753, 763, 780, 780, 781, 971, 972, 1116, 1116, 1117, 1225, 1238, 1419, 1426, 1526, 1529, 1539], "highest_polar_longitudinal_frequency_cm-1": 1521}, "ground_state": {"method": "r²SCAN", "program": "dft", "energy_above_hull_meV_per_atom": 0, "magnetic_order": "none"}, "notes_on_the_results": {"notes": ["Of the 4.26 that the ions add to the mean permittivity, 1.34 comes from the vibration at 120 cm⁻¹ (kinetic energy 47% Ba, 31% O and 13% Ca), 0.68 from that at 208 cm⁻¹ (53% O and 40% Ca) and 0.57 from that at 108 cm⁻¹ (48% O, 36% Ba and 15% B). The polar vibrations' mean frequency, weighted by what each adds and taken over inverse squares, is 154 cm⁻¹.", "The lowest optical vibration's kinetic energy is 60% Ba and 30% O, and the highest one's 75% B and 25% O.", "The structure's symmetry forbids piezoelectricity."]}, "run_times": {"this_property": ["r²SCAN DFPT Γ-point phonons, permittivity and Born charges with their ground state (42 atoms, 25 k-points, further k-points of its own for the field's response): 82 s on 16 vCPUs (AMD EPYC)."]}}